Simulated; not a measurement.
{"formula": "MnAu7In2Sb2", "space_group": "I4/mmm", "property": "electric field gradients and quadrupole couplings", "method": {"name": "r²SCAN", "program": "dft", "known_error": "These runs use the DFT code's usual PAW data, as the ground state did."}, "notes": ["The gradients are for atoms at rest. Vzz is the tensor's principal value of largest size. A coupling is the size of eQVzz/h, for the isotope's tabulated quadrupole moment Q (Stone, IAEA, INDC(NDS)-0833, 2021). A site's number counts its element's sites in the structure's order.", "Spin–orbit coupling is left out, which can move the gradients at and beside Au, In and Sb. In our tests it moved some heavy elements' by next to nothing, and Bi's in Bi₂Se₃ by over half.", "The remaining notes are on the crystal's structure and ground state.", "r²SCAN can give a metal moments that are too large, or that the real one lacks, and can choose the wrong order."], "caution": "Some of these results are doubtful; see the notes after them.", "structure": {"cell": {"a": 4.022, "c": 33.019}, "sites": [["Mn", "2a", 0, 0, 0], ["Au", "2b", 0, 0, 0.5], ["Au", "4e", 0, 0, 0.2952], ["Au", "8g", 0, 0.5, 0.0637], ["In", "4e", 0, 0, 0.3763], ["Sb", "4e", 0, 0, 0.212]], "relaxed_in": "r²SCAN", "starting_structure": "a calculated one from the Alexandria database"}, "values": {"sites": {"Mn": {"Vzz_1e21_V_per_m2": 0.63, "asymmetry": 0.52, "isotope": "55Mn", "quadrupole_coupling_size_MHz": 5.06, "highest_NQR_line_MHz": 1.45}, "Au1": {"Vzz_1e21_V_per_m2": -4.77, "asymmetry": 0.45, "Vzz_axis": "along c", "isotope": "197Au", "quadrupole_coupling_size_MHz": 63.0, "highest_NQR_line_MHz": 32.6}, "Au2": {"Vzz_1e21_V_per_m2": -13.3, "asymmetry": 0.07, "Vzz_axis": "along c (along its bonds to In and Sb)", "isotope": "197Au", "quadrupole_coupling_size_MHz": 176, "highest_NQR_line_MHz": 87.9}, "Au3": {"Vzz_1e21_V_per_m2": 4.82, "asymmetry": 0.89, "Vzz_axis": "along c", "isotope": "197Au", "quadrupole_coupling_size_MHz": 63.8, "highest_NQR_line_MHz": 35.8}, "In": {"Vzz_1e21_V_per_m2": -19.0, "asymmetry": 0.0, "isotope": "115In", "quadrupole_coupling_size_MHz": 355, "highest_NQR_line_MHz": 59.2}, "Sb": {"Vzz_1e21_V_per_m2": -3.36, "asymmetry": 0.12, "isotope": "121Sb", "quadrupole_coupling_size_MHz": 44.1, "highest_NQR_line_MHz": 13.2}}}, "ground_state": {"method": "r²SCAN", "program": "dft", "energy_above_hull_meV_per_atom": 82, "magnetic_order": "antiferromagnetic"}, "notes_on_the_results": {"notes": ["At Au1, a coarser mesh of k-points changes the gradient by 8%.", "At Au3, a coarser mesh of k-points changes the gradient by 9%.", "By Löwdin's projections in the DFT code, Au1's d orbitals hold 9.73 electrons, and dxy + dx²−y² − (dxz + dyz)/2 − dz² is −0.01, with z along the axis of Vzz; Au2's d orbitals hold 9.58 electrons, and dxy + dx²−y² − (dxz + dyz)/2 − dz² is +0.04, with z along the axis of Vzz; Au3's d orbitals hold 9.70 electrons, and dxy + dx²−y² − (dxz + dyz)/2 − dz² is 0.00, with z along the axis of Vzz. These counts move charge from anions to cations, so they compare only between sites with like neighbours, and to about 0.03 electron. A positive imbalance makes Vzz more positive, but uneven p orbitals, which aren't counted, often outweigh it.", "The gradient at Au1, Au2 and Au3 is less sure than the known error says. Those of linear gold(I) were 11 to 38% too small, and those of square-planar gold(III) up to 1.9 mm/s off, most of all where the measured one is near zero.", "At Mn, In and Sb, a coarser mesh of k-points may change the gradient by up to a quarter, or by 0.04 × 10²¹ V/m² where it is small.", "The gradients are those of the magnetic state, whose order, uneven filling of the orbitals or slight distortion can give a site a gradient or an asymmetry that the structure's symmetry forbids. Where it makes a site's atoms differ, the largest is given. Vzz runs from +3.95 to +4.82 at Au3. An NQR line leaves out the hyperfine field of that order, which would split it.", "Where the asymmetry is near 1, Vzz's sign and axis say little.", "The remaining notes are on the crystal's structure and ground state.", "In its magnetic order, a distortion strains the crystal by up to 0.4%, which is averaged out in the structure that is given."]}, "run_times": {"this_property": ["r²SCAN single point with electric field gradients (24 atoms, 384 k-points, spin-polarised): 8.0 min on 16 vCPUs (Intel Xeon).", "r²SCAN single point with electric field gradients on a coarser k-mesh as a check (24 atoms, 192 k-points, spin-polarised): 4.7 min on 16 vCPUs (Intel Xeon).", "r²SCAN single point (24 atoms, 192 k-points, spin-polarised): 3.9 min on 16 vCPUs (Intel Xeon).", "Together these used 4.4 vCPU-hours."]}}